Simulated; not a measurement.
{"formula": "Ca2Si2O5(OH)2·H2O", "space_group": "Fdd2", "property": "lattice thermal conductivity", "of": {"temperature_K": 600}, "method": {"name": "the phonons' Boltzmann equation with three-phonon, four-phonon and isotope scattering, and wave-like tunnelling between branches, on forces from r²SCAN", "program": "The DFT code, phono3py 4.13 and FourPhonon 1.3, with our own scripts for the force constants", "known_error": "In our tests near 300 K, some in PBEsol, crystals that were too anharmonic for this method or had imaginary modes came out at 0.3 to 4 times the measured value."}, "notes": ["An element's sites are numbered in the order in which the structure lists them.", "Wavevectors q are in the reciprocal axes of the conventional cell.", "The remaining notes are on the crystal's structure and ground state.", "The gap in r²SCAN is typically 20 to 30% too narrow, by our tests."], "caution": "Some of these results are doubtful; see the notes after them.", "structure": {"cell": {"a": 11.066, "b": 19.787, "c": 5.991}, "sites": [["Ca", "16b", 0.0895, 0.1743, 0], ["H", "16b", -0.0021, 0.1826, 0.4824], ["H", "16b", 0.047, 0.0294, 0.075], ["Si", "16b", 0.09, 0.0662, 0.4975], ["O", "8a", 0, 0, 0.4988], ["O", "8a", 0, 0, 0.9733], ["O", "16b", 0.0331, 0.124, 0.653], ["O", "16b", 0.0334, 0.2859, 0.8621], ["O", "16b", 0.1217, 0.0877, 0.2476]], "relaxed_in": "r²SCAN", "starting_structure": "a measured one from the Crystallography Open Database"}, "values": {"conductivity_W_per_m_K": null}, "ground_state": {"method": "r²SCAN", "program": "dft", "energy_above_hull_meV_per_atom": 0, "magnetic_order": "none"}, "notes_on_the_results": {"notes": ["The conductivity isn't settled, since the calculation gives its phonons a mean width of 12.7% of their frequencies, which is too wide for the method, whose limit is 8%. That width may be the method's error, since the crystal has stiff bonds, with phonons up to 3278 cm⁻¹, and where such bonds swing, as in a molecular ion, this method can overstate four-phonon scattering. Without four-phonon scattering, whose calculated rates are unsure once they are so high, the mean width would be 5.8%. The fitted force constants give no imaginary phonon.", "The solution itself came to 1.40 W/(m K), as a mean over directions. That and the figures below may be far off, and count as no values. In our tests, crystals that were too anharmonic mostly came out at 0.4 to 0.9 times their measured conductivities, but CuI at 4 times. The force constants were fitted to the forces in 70 randomly displaced supercells, with Born charges found by perturbation theory with r²SCAN.", "By direction, the solution came to 1.35 W/(m K) along a, 1.40 along b and 1.44 along c.", "The heat capacity is 3.13 MJ/(m³ K). In displacements as large as classical thermal motion's, the cubic forces are 23% of the harmonic ones. The strongest bonds set that figure, which says little of a loosely held atom. Over all the modes, most of which carry little heat, the phonons' widths are on average 12.7% of their frequencies, and would be 5.8% without four-phonon scattering. Four-phonon collisions make 29% of the scattering of those that carry the heat.", "Half of the heat is carried by phonons below 70 cm⁻¹, and nine tenths below 338, in a spectrum that reaches 3278 and whose widest gap runs from 1697 to 2761. Half is carried by free paths of over 4.1 nm, in modes that hold 0.52% of the heat capacity. Half is carried by phonons that are faster than 3.0 km/s, and half by those that live longer than 1.2 ps. These medians follow whichever modes still carry the heat, so more scattering can raise them.", "By frequency, in steps of 50 cm⁻¹ from zero, the shares of the heat are 27, 43, 8, 5, 4, 3, 1, 2, 1 and 2%, with 4% above 500. By branch, counted from the lowest at each wavevector, the first 6 carry 21, 29, 21, 3, 2 and 1%, and the other 90 together 25%.", "These are the 8 modes with the largest shares of the heat on this mesh of 180 wavevectors, each with its number of equivalent wavevectors, its frequency, speed and lifetime, and their joint share: branch 3 at q = (0, 0, 1/5), ×2, 79 cm⁻¹, 6.5 km/s, 1.7 ps, 5.2%; branch 2 at q = (0, 1/3, 1/5), ×4, 45 cm⁻¹, 3.6 km/s, 3.3 ps, 5.0%; branch 3 at q = (0, 1/3, 1/5), ×4, 85 cm⁻¹, 5.6 km/s, 0.99 ps, 3.7%; branch 2 at q = (1/3, 1/3, 1/5), ×8, 62 cm⁻¹, 3.5 km/s, 1.4 ps, 3.3%; branch 2 at q = (1/3, 1/3, 0), ×4, 47 cm⁻¹, 3.9 km/s, 2.0 ps, 3.2%; branch 2 at q = (0, 1/3, 0), ×2, 24 cm⁻¹, 4.2 km/s, 5.6 ps, 2.7%; branch 3 at q = (1/3, 1/3, 0), ×4, 69 cm⁻¹, 5.2 km/s, 0.95 ps, 2.7%; branch 1 at q = (1/3, 1/3, 0), ×4, 45 cm⁻¹, 3.6 km/s, 1.9 ps, 2.6%. The modes nearest Γ also stand for the longer waves that the mesh misses, so their shares, and those of the lowest frequencies, depend on the mesh. The four-phonon rates are sampled at random, so the lifetime and share of a mode that is scattered mostly that way can be far off.", "It would be 17% higher without four-phonon scattering, the same with one isotope of each element, and 1% higher by relaxation times. Tunnelling between modes gives 68% of it, or 0.96 W/(m K), which is left out of the shares of the heat above. Our own correction for the longest sound waves, which phono3py's mesh samples poorly, gives 6% of the conductivity. In grains of 100 nm, whose walls scatter every phonon, it is 1.37 W/(m K), or 98% as much. That includes 0.96 W/(m K) of tunnelling, which was calculated again with the walls' scattering added to the modes' widths. Of the heat in those grains, tunnelling aside, half is carried below 76 cm⁻¹ and nine tenths below 357, and the lowest three branches carry 69%. With tunnelling, the conductivity within such a grain is 1.33 W/(m K) along a, 1.38 along b and 1.41 along c. Tunnelling isn't calculated again for the mean values without four-phonon scattering and with one isotope of each element, but is held at 0.96 W/(m K).", "By the fitted force constants, the lowest optical mode at Γ is 103 cm⁻¹, moving the atoms mostly along c, with 45% of its kinetic energy on O (16% on O3 and 11% on O5), 40% on Ca and 13% on Si; and the lowest mode of the waves that double the cell, at the zone-boundary point q = (0, 1, 0), is 65 cm⁻¹, with 48% of its kinetic energy on O (12% on O5 and 12% on O4), 33% on Ca and 18% on Si. A mode can be low because its atoms are heavy, so these shares needn't show which atom is held most loosely.", "At 600 K its phonons are strongly damped. Heat then also shifts their frequencies, which is left out, and can change the value by a third or more. The widths and the four-phonon share may be too high, and the conductivity too low, since the crystal has stiff bonds, with phonons up to 3278 cm⁻¹, and where such bonds swing, as in a molecular ion, this method can overstate four-phonon scattering. Hydrogen's zero-point motion is large, and its effect on the force constants is left out. In our test, r²SCAN gave LiH 1.5 times its measured conductivity, and NaH 3 times a pressed pellet's.", "A separate calculation of its harmonic spectrum, by frozen waves, found no imaginary mode at its own wavevectors."]}, "run_times": {"this_property": ["Drawing of randomly displaced supercells: 4 s on 4 vCPUs (Intel Xeon).", "r²SCAN single point, 72 runs: from 6 s (128 atoms, 2 k-points) to 54 s (160 atoms, 4 k-points) on 16 vCPUs, summing to 15 min.", "r²SCAN single point, 2 runs (96 atoms, 2 k-points): 13 to 15 s each on 4 vCPUs (AMD EPYC).", "r²SCAN DFPT permittivity and Born charges with their ground state (32 atoms, 32 k-points, further k-points of its own for the field's response): 18 s on 16 vCPUs (AMD EPYC).", "phono3py and FourPhonon, phonon Boltzmann transport with three-phonon scattering and randomly sampled four-phonon processes, after a fit of force constants to given forces (32 atoms, 180 three-phonon q-points): 14 min on 16 vCPUs (AMD EPYC).", "Together these used 8.0 vCPU-hours."]}}